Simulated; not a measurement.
{"formula": "MgZnMoO4", "space_group": "Imma", "property": "band gap", "method": {"name": "HSE06, without phonons or spin–orbit coupling", "program": "dft", "known_error": "In our one test on a magnet of a 4d or 5d metal HSE06's gap was about 2 eV wider than the measured one, and in 44 magnetic insulators of 3d metals it missed by 0.7 eV on average."}, "notes": ["Those differ slightly, which adds to the error of any difference between the runs, and can by itself fail a check.", "An atomic sphere holds only a third to three quarters of a 4d or 5d ion's spin.", "Coordinates of k are in the reciprocal axes of the conventional cell.", "The remaining notes are on the crystal's structure and ground state.", "The gap in r²SCAN+U may be too narrow, but a U on Mo or W can also open a gap in a crystal that is really a metal.", "r²SCAN+U can choose the wrong magnetic order, or give one to a crystal that really has none."], "caution": "Some of these results are doubtful; see the notes after them.", "structure": {"cell": {"a": 6.059, "b": 5.993, "c": 8.604}, "sites": [["Mg", "4c", 0.25, 0.25, 0.25], ["Zn", "4e", 0, 0.25, 0.6335], ["Mo", "4a", 0, 0, 0], ["O", "8h", 0, 0.0143, 0.2307], ["O", "8i", 0.2393, 0.25, 0.0073]], "relaxed_in": "r²SCAN+U (U = 2.7 eV on Mo)", "starting_structure": "a calculated one from the Alexandria database"}, "values": {"band_gap_eV": 1.55, "gap_type": "indirect", "valence_top_at": "zone-boundary point k = (0, 0, 1)", "conduction_bottom_at": "Γ", "least_direct_gap_eV": 1.87, "least_direct_gap_at": "zone-boundary point k = (0, 0, 1)", "sizes_of_the_largest_moments_within_atomic_spheres_μB": {"Mo": 1.01}}, "ground_state": {"method": "r²SCAN+U", "program": "dft", "energy_above_hull_meV_per_atom": 17, "band_gap_eV": 1.29, "magnetic_order": "antiferromagnetic"}, "notes_on_the_results": {"notes": ["HSE06 can hold up moments and open a false gap in a compound of a 4d or 5d metal that is really a metal, as many ruthenates and molybdates are.", "The remaining notes are on the crystal's structure and ground state.", "A U works against bonds between atoms of Mo or W, and favours moments in their place: in our tests with r²SCAN, it removed the pairs of MoO₂'s measured structure, and took the real La₂Mo₂O₇ from 9 to 67 meV per atom above the hull. Here such atoms have moments and lie near enough to bond, so those moments, the structure and any gap may be false, and the crystal may seem more stable than it is."]}, "run_times": {"this_property": ["HSE06 single point with band energies (14 atoms, 48 k-points, bands at 2 k-points, spin-polarised): 26 s on 16 vCPUs (AMD EPYC).", "PBEsol+U single point, 2 runs (14 atoms, 16 k-points, spin-polarised): 6 to 8 s each on 4 vCPUs (AMD EPYC).", "PBEsol+U search for the lowest filling of the orbitals (14 atoms, 16 k-points, spin-polarised, light settings): 28 s on 4 vCPUs (AMD EPYC).", "HSE06 single point with band energies (14 atoms, 48 k-points, bands at 2 k-points, spin-polarised): 94 s on 16 vCPUs (AMD EPYC).", "Together these used 35 vCPU-minutes."]}}